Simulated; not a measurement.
{"formula": "MnH2F6", "space_group": "C2/c", "property": "Bader charges", "method": {"name": "r²SCAN+U+rVV10 (U = 1.7 eV on Mn), with Bader's analysis of the density", "program": "our DFT code", "known_error": "In our tests on over 100 crystals, our DFT code's and VASP's mean charges of an element differed by 0.01 e in the median, and by about 0.3 e at most, in perchlorates, where our DFT code's match a calculation with all the electrons."}, "notes": ["Sites are numbered by element in the order of the structure's list, and are given only where an element's atoms differ by 0.05 e or more.", "A Bader charge is not an oxidation state: in a salt it's usually smaller, and in an alloy it also counts how the atoms share the space.", "Our own script averages the atoms' charges, and gives any maximum of the density on a bond between two like atoms of a non-metal or metalloid to those atoms.", "The remaining notes are on the crystal's structure and ground state.", "In our tests on five chlorides and bromides, the gap in r²SCAN with a U was up to 1.5 eV too narrow. We have tested no fluoride, whose gap may be several eV too narrow.", "r²SCAN+U+rVV10 can choose the wrong magnetic order, or give one to a crystal that really has none."], "caution": "The crystal's structure or ground state is in some doubt; see the notes after the results.", "values": {"mean_charges_e": {"Mn": 2.23, "H": 0.76, "F": -0.63}, "charges_of_unlike_sites_e": {"F1": -0.61, "F2": -0.51, "F3": -0.76}, "mean_basin_volumes_Å3": {"Mn": 6.4, "H": 1.1, "F": 14.5}}, "structure": {"cell": {"a": 9.71, "b": 8.416, "c": 4.724, "beta": 97.43}, "sites": [["Mn", "4e", 0, 0.1018, 0.25], ["H", "8f", 0.1333, 0.48, 0.8166], ["F", "8f", 0.1027, 0.0713, 0.6017], ["F", "8f", 0.1107, 0.2369, 0.1326], ["F", "8f", 0.1358, 0.4339, 0.6337]], "relaxed_in": "r²SCAN+U+rVV10 (U = 1.7 eV on Mn)", "starting_structure": "a calculated one from the Alexandria database"}, "ground_state": {"method": "r²SCAN+U+rVV10", "program": "our DFT code", "energy_above_hull_meV_per_atom": 33, "magnetic_order": "ferromagnetic", "kind_of_order_is_decided_in_this_method": false}, "notes_on_the_results": {"notes": ["The remaining notes are on the crystal's structure and ground state.", "The magnetic order is undecided, since the lowest states are too close to rank with confidence."]}, "run_times": {"this_property": ["Our DFT code, r²SCAN+U+rVV10 single point with Bader charges (18 atoms, 224 k-points, spin-polarised): 32 s on 16 vCPUs (Intel Xeon)."]}}